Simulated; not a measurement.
{"film": "Mo", "face": "Mo(111)", "precursor": "MoOCl4", "co_reactants": ["SiH4"], "about": "A calculated cycle of thermal atomic layer deposition (ALD), in growth on one face of the film itself, so it says nothing of nucleation on another material. Its values are calculated, and use a measurement only where they say so. The precursor and the process may never have been tried, and volatility wasn't calculated. * marks an adsorbed species, (g) a gas and (s) a solid. Formulas show which atoms are joined, and no multiple bonds.", "caveat": "In rev-vdW-DF2's tests of this slab with Cl, CO and an adatom, a finer k-mesh than the energies' moved an energy of adsorption by up to 0.03 eV (1.5%), a wider cell (where the site was the same) by 0.010 eV (0.6%), and more held layers by 0.06 eV (3.7%), where the percentages are of those energies' mean size.", "series": ["Thermal ALD on Mo(111) with SiH4, in which the metal's precursor changes", "Thermal ALD on Mo(111) from MoOCl4, in which the co-reactant changes", "Thermal ALD from MoOCl4 and SiH4, in which the film or its face changes"], "conditions": "MoOCl4 at 10 Pa for 2 s, then SiH4 at 100 Pa for 10 s, each followed by 5 s in vacuum.", "method": {"slab": "The slab was cut from the crystal at rev-vdW-DF2's lattice (a = 3.149 Å), and is 9.7 Å thick, with its lowest 50% of atoms held. In rev-vdW-DF2 its surface energy is 8% above that of the lowest face that was tried, (110).", "dft": "Plane-wave PAW DFT in our DFT code. Each adsorbed fragment and each step was calculated alone on a slab about 11 to 14 Å wide. Learned potentials proposed poses and paths, and rev-vdW-DF2 gave the structures and the adsorbates' harmonic vibrations. r²SCAN+rVV10, optB88-vdW and RPBE are single points on those. optB88-vdW is close kin to rev-vdW-DF2, so their agreement shows little. RPBE has no dispersion, and can leave a molecule unbound on those structures, which acts as a false barrier to its landing, so its kinetics means little for bulky precursors.", "network": "The steps were listed by rule: the loss of each ligand, the scissions of small fragments, chosen transfers of H and of ligands, and the ways to volatile products. A step outside that list may be faster. A metal complex or silane that any of our cycles doses is taken only in the pose in which it lands, even where a step makes it on the face. Some have a form that is lower by 0.2 to about 2 eV, so such a step can be far too slow.", "rates": "Harmonic transition-state theory, on the adsorbates' own modes less a saddle's lowest, with those under 50 cm⁻¹ raised to that, and ideal gases with their full entropy. There's no tunnelling, and equivalent paths count once. Diffusion and a molecule's landing in its adsorbed state are assumed to have no barrier. An atom joins or leaves a solid, with no barrier, as a bare adatom. On a flat face a lone one usually lies well above the solid, so the last ligand may leave more easily at a real step or island. A metal atom can also do so with one of the face's O, as at a kink, and in a further run with one halogen. Either can give etching, which may or may not be real. Where DFT's layers of a compound film's own elements, or of Al or Zn, gather into islands, atoms also pass straight between those and the solids, which can speed etching as well as growth, though a step's values are a lone adatom's. Other atoms first have to leave theirs.", "simulation": "Our own mean-field rate equations, with 15 sites a nm² and nothing fitted to measurements, ran from the clean face for up to 100 cycles. Residues can go on building up for thousands, so even a growth that isn't marked as still changing may later fall, or stop. By-products never return, one with a metal, Si or B but no C or H leaves no faster than its vapour pressure in that functional allows (where it isn't also a reactant, and the calculated solids and 100 Pa of O2 can make it up; RPBE's is often many powers of ten above the others', and can give false etching), and the face keeps its structure. In a cycle, residues stay on top and block the face, and a solid that their chemical potentials favour is only noted. The precursor was also run by itself, on the steps that all its cycles on this face share, and once more with its metal's carbides, nitrides, oxides and phosphides free to grow and one atomic layer of the film within reach. Any carbon of its own can also become graphite, with no barrier, in a third such run, and in no other. In those three its own O, and its N except on a nitride, are crowded as its other fragments are. No other solid has a surface of its own, so the model can miss the growth of an oxide that ends a real window. The cycles ended sooner only where they repeated exactly, or were very slow to integrate. Any others are marked as still changing if their deposit varied by over 5% plus 0.005 atoms a nm² in the last 30, unless they swing. A swing's mean can depend on the time steps. Si or B that nothing takes up stays adsorbed, so its dose limits itself by assumption. Bare foreign adatoms that are under 1e-20 a site name no solid, unless the face also holds islands of them, or bare carbon chains.", "crowding": "A fragment's binding weakens as in DFT's layers of it, or of one with the same two or more atoms other than H, and steeply beyond the densest, which a small cell can make too sharp for a large ligand. Any other, and NH3, is raised by the layer's spreading pressure times its van der Waals footprint, and if it's volatile by at most its binding. Any attraction in DFT's layers is left out, unless single atoms gather into islands. A gas with a calculated vapour pressure counts as volatile above 1e-4 Pa, a sharp switch that can itself start or stop the growth. Only this cycle's own layers lend their curves, so another cycle on this face may crowd the same fragment differently. A molecule that may lie on top of the layer takes almost no room, so one that evaporates slowly can pile up past a layer. A metal complex's saddle is raised as its reactants are, and any other by the mean of its two sides. There are no hydrogen bonds between unlike species, so NH3 and H2O are hindered too much. In 5678 of our rev-vdW-DF2 calculations of a fragment or a saddle in a layer of another, made after this rule was chosen, the mean rise was 0.52 eV, and 0.80 eV by this rule, whose mean error was 0.50 eV (77% of the rises' mean size). 40% of those layers were of O, CO, Cl or F, and 75% on pure metals. A full layer can jam, since a step's products need their whole size in it, which can give a false lack of growth. Growth can be very sensitive to those sizes: making one residue 7% smaller cut one cycle's a hundredfold, and giving fragments that differ only in H their own sizes, in place of one, moved some onsets by over 200 K, in several functionals alike. The model also assumes that H crowds only H, that bare metal atoms crowd only each other, that a co-reactant's own O, N, halogen, Si, B, Al or Zn species crowd only each other (but for O beside a halide or oxide precursor), and that all the rest crowd each other. In DFT's layers those groups do crowd each other. The assumption stands in for a real layer's defects and for reactions on top of it, so the groups' amounts can add up to more than a real face holds. One further run has a single group. MoO and MoOH take MoO2's curve, scaled by their footprints."}, "checks_against_measurements": ["This model missed our pass mark against published processes (70% of each outcome right, and temperatures within 50 K, better than guessing their median and 75% in order). So did an earlier version, whose cases guided its changes. It ran at its own doses, on flat faces, and is fitted to no case, but wasn't built blind to any. Growth counted, self-limited or not, at any temperature that the paper tried, unless one foreign solid stayed favoured. The figures are rev-vdW-DF2's. Its new cases are too few for a pass. Of 6 processes that grew the metal, it grew it in 3, but all of those are just old cases with one more dose. In 6 that grew an oxide or a nitride, it grew no metal, but nothing else either. For 7 precursors, its temperatures of decomposition were a mean 219 K from the published ones (42% of the absolute temperature; +162 K with its sign), or 120 K (23%; +40 K) if their carbon can become graphite, against 85 K for guessing their median. Many of the published ones are only upper bounds, and one is disputed. On the old cases, which are no test of the changes, it grew the metal in 19 of the 24 that did (RPBE in 4, and rev-vdW-DF2 in 2 if every adsorbate crowds every other), and wrongly in 3 of the 11 that didn't. It was off by 78 K (16%; +58 K) in 18 lowest reported temperatures of growth, against 47 K for guessing, and by 267 K (50%; +255 K) in 8 of decomposition, or 126 K (24%; +37 K) with graphite, against 86 K. Temperatures outside 50 to 650 °C count as those ends, and without graphite 9 of the 15 precursors didn't decompose below 650 °C. Most of the processes that grew the metal burn the ligands of Ru, Rh or Ir, and none confirms the model's growth from a chloride, or of a silicide or an aluminide.", "The model also missed our pass mark on published processes for Co, Cu, Ni, Pt, W and four nitrides, with no silicide or aluminide among them. They were listed beforehand, but the model was then changed after runs on closely related cycles, and a few weren't calculated. In rev-vdW-DF2 it grew the metal in 13 of 15 that did (7 if every adsorbate crowds every other, and 4 in RPBE), though two of those were only a Cu precursor's own decomposition. The count stayed at 13 until more of nitrogen's steps were added, which made it 14, but that came after these results had been seen, so the gain is no test. It grew the metal in just 2 of 12 more that had been set aside as poorer tests. It grew a conducting nitride in 2 of 10 that did, and only from 450 °C. Of 28 that gave an oxide, another nitride or nothing, it wrongly grew the conductor in 11 (4 with that crowding), and nothing in 14. With O₂ or O₃ as the only co-reactant, all 12 processes of Co, Cu, Ni and W really gave oxides, but it gave the metal in 7. It was off by a mean 122 K (23% of the absolute temperature; +89 K with its sign) in 11 lowest reported temperatures of growth, most of all on the nitrides, against 79 K for guessing their median. In 11 temperatures of decomposition, many only bounds and none on Cu or Ni, it was off by 264 K (51%; +264 K), or 135 K (26%; +84 K) with graphite, against 66 K. Those figures count as 650 °C the 2 that didn't grow below that, and the 7 that didn't decompose (1 with graphite).", "Against the tabulated enthalpies of 26 whole reactions of 12 precursors (halides, carbonyls and RuO₄), for each molecule of precursor, the mean absolute error was 1.57 eV (47% of the mean size) in rev-vdW-DF2, 1.59 (47%) in r²SCAN+rVV10, 1.94 (57%) in optB88-vdW and 1.76 (52%) in RPBE. Every one was too far uphill in every method, so the methods' spread doesn't show this error. VASP repeated three of them in all but RPBE, and was a further 0.05 to 0.36 eV uphill (2% to 13% of the error). In rev-vdW-DF2, 93 differences between them of over 0.3 eV (5.1 on average) were 15% off, and 95% had the right sign. So rev-vdW-DF2 missed our pass mark (0.5 eV and 15%). For 3 that burn two precursors' ligands, the mean absolute error was 5.53 eV (8.9% of the mean size) in rev-vdW-DF2, 4.46 (7.1%) in r²SCAN+rVV10, 5.67 (9.1%) in optB88-vdW and 4.88 (7.8%) in RPBE. So rev-vdW-DF2 missed our pass mark (the same).", "Against 15 barriers of small molecules on Ru, Rh, Ir and NiAl, derived from measurements (three are those of functionals that match molecular beams, one of them RPBE), the mean absolute error was 0.41 eV (46% of the mean size) in rev-vdW-DF2, 0.50 (55%) in r²SCAN+rVV10, 0.35 (39%) in optB88-vdW and 0.16 (18%) in RPBE. On average rev-vdW-DF2 put the 7 from the gas 0.56 eV (77%) too low, the 5 splittings on the surface 0.29 eV (31%) too low and the 3 recombinations 0.28 eV (22%) too high. In rev-vdW-DF2, 29 differences between them of over 0.2 eV (0.87 on average) were 58% off, and 86% had the right sign. So rev-vdW-DF2 missed our pass mark (0.2 eV and 25%, with differences under 50% off and 85% right in sign). RPBE met it. Trends between faces are barely tested. No measured case had a halogen, a precursor or a large ligand, or was on Mo or a silicide.", "Against 9 binding energies of H, O and small molecules on Ru, Rh and Ir, derived from measurements, the mean absolute error was 0.33 eV (29% of the mean size) in rev-vdW-DF2, 0.49 (43%) in r²SCAN+rVV10, 0.33 (29%) in optB88-vdW and 0.29 (25%) in RPBE. In rev-vdW-DF2, all of them were too strong. RPBE's error is mostly that of NH₃ and two alkanes, which it binds too weakly or not at all. In rev-vdW-DF2, 7 differences between them of over 0.2 eV (0.61 on average) were 25% off, and 100% had the right sign. So rev-vdW-DF2 missed our pass mark (0.2 eV and 25%, with differences under 50% off and 85% right in sign). Trends between faces are barely tested. No measured case had a halogen, a precursor or a large ligand, or was on Mo or a compound."], "this_network": {"fragments": 45, "steps": {"with a saddle": 41, "with no saddle on their lowest proposed path": 7, "with an estimated top": 11, "dropped, since a fragment of theirs falls apart by itself": 9, "left out for want of a value": 1}, "layers": 10, "left_out": ["Mo(OH)Cl4* + H* → MoCl4* + H2O*"]}, "how_steps_are_given": "Each functional's list is the reaction energy and the barrier (electronic, in eV), and log10 of the rate constant per second at 200, 300 and 400 °C. All are for the bare face, and count from reactants that lie apart, so crowding changes them. A rate is the constant times each reactant's coverage, and a landing's is for one site at its dose's pressure. The bonds and the prefactor are rev-vdW-DF2's, and the prefactor goes with the electronic barrier at 300 °C. The lists of fastest steps rank only scissions, chosen transfers and desorption, and not additions or most other reverse steps, which may be faster.", "cycle": {"simulation": "rev-vdW-DF2's at 225 °C", "outcome": "self-limited growth, with solid MoSi2 favoured", "its last cycle's balance for each Mo atom, to two figures, without traces but with side reactions, which an endless supply of gas can make huge": "10 MoOCl4(g) + 5.1 SiH4(g) → Mo(s) + 4.2 MoCl4(g) + 5.2 MoO2Cl2(g) + 0.74 SiCl4(g) + 0.14 SiHCl3(g) + 4.2 SiCl2(g) + 8.8 H2(g) + 2.6 HCl(g)", "doubt": "For its gases to leave at 225 °C, the model's crowding has to weaken their binding: MoO2Cl2's by at least 4.2 eV, MoCl4's by at least 3.7 eV, SiCl2's by at least 1.6 eV, HCl's by at least 1.1 eV and SiCl4's by at least 5.7 eV. On a real face they may stay, or react in another way.", "route": "One closed route along that cycle's net flows, for one unit of Mo. Others run beside it, so its net reaction needn't be the balance.", "net": {"reaction": "2 MoOCl4(g) + 3 SiH4(g) → Mo(s) + MoO2Cl2(g) + 3 SiCl2(g) + 6 H2(g)", "electronic energy, and free energy at 200, 300 and 400 °C with each gas at 1 bar, in eV": {"rev-vdW-DF2": [0.49, -3.05, -3.72, -4.4], "r²SCAN+rVV10": [1.31, -2.23, -2.9, -3.57], "optB88-vdW": [0.71, -2.83, -3.5, -4.17], "RPBE": [0.37, -3.17, -3.84, -4.52]}, "agreement": "The functionals agree on the sign at 300 °C, where they differ by up to 0.94 eV, or 27% of its mean size.", "by_other_methods": {"about": "Enthalpy at 298 K, partly from measurement. The gases and the solid's free atoms are in each method, in Gaussians, with rev-vdW-DF2's vibrations. The atoms condense by their elements' measured enthalpies of sublimation (CRC Handbook, 2000), and a compound forms from its elements in rev-vdW-DF2. It has no spin–orbit coupling, whose lowering of a heavy atom would put deposition further downhill. No rate or simulation uses it. Against the tabulated enthalpies of 12 reductions of gaseous halides and oxides by H₂, the mean absolute error was 0.46 eV (20% of the mean size) in ωB97M-V, 0.55 (23%) in ωB97M(2) and 0.35 (15%) in CCSD(T). So ωB97M-V missed our pass mark (0.5 eV and 15%). On the 26 reactions by which the slabs' methods were checked, the mean absolute error was 0.72 eV (21% of the mean size) in ωB97M-V, 0.85 (25%) in ωB97M(2) and 0.32 (9.4%) in CCSD(T). On the 3 that burn ligands, the mean absolute error was 1.68 eV (2.7% of the mean size) in ωB97M-V, 1.68 (2.7%) in ωB97M(2) and 0.32 (2.1%) in CCSD(T) (on the 1 that gave a value). No scored case had Rh or Ir.", "enthalpy_at_25_°C_eV": {"CCSD(T)": -1.17, "ωB97M-V": -1.78, "ωB97M(2)": -0.7}}}, "doses": [{"dose": "MoOCl4", "sum": "2 MoOCl4(g) + 3 Cl* + 3 Si* → MoO2Cl2(g) + MoCl3* + 3 SiCl2(g)", "steps": [{"step": "MoOCl4(g) → MoOCl* + 3 Cl*", "times": "2", "note": "No minimum was found for MoOCl4*, whose pieces stand for it.", "rev-vdW-DF2": [-9.1, 0.0, 3.7, 3.7, 3.6], "r²SCAN+rVV10": [-10.07, 0.0, 3.7, 3.7, 3.6], "optB88-vdW": [-9.05, 0.0, 3.7, 3.7, 3.6], "RPBE": [-7.23, 0.0, 3.7, 3.7, 3.6]}, {"step": "MoOCl* + Cl* → MoOCl2*", "times": "2", "rev-vdW-DF2": [0.14, 0.41, 7.7, 8.5, 9.0], "r²SCAN+rVV10": [0.17, 0.49, 6.9, 7.8, 8.5], "optB88-vdW": [0.15, 0.43, 7.5, 8.3, 8.9], "RPBE": [0.1, 0.35, 8.4, 9.0, 9.5], "bonds_at_the_saddle": "Mo–Cl 2.92 Å", "log10_prefactor": 12.1}, {"step": "MoOCl2* → MoCl2* + O*", "rev-vdW-DF2": [0.01, 0.66, 6.3, 7.6, 8.4], "r²SCAN+rVV10": [0.04, 0.78, 5.0, 6.5, 7.5], "optB88-vdW": [0.02, 0.62, 6.8, 8.0, 8.8], "RPBE": [0.08, 0.35, 9.6, 10.3, 10.7], "bonds_at_the_saddle": "Mo–O 3.52 Å", "log10_prefactor": 13.4}, {"step": "MoOCl2* + O* → MoO2Cl2*", "rev-vdW-DF2": [0.16, 0.72, 5.1, 6.4, 7.3], "r²SCAN+rVV10": [0.16, 0.8, 4.3, 5.7, 6.8], "optB88-vdW": [0.18, 0.69, 5.4, 6.7, 7.6], "RPBE": [0.22, 0.6, 6.4, 7.5, 8.3], "bonds_at_the_saddle": "Mo–O 2.74 Å", "log10_prefactor": 12.8}, {"step": "MoO2Cl2* → MoO2Cl2(g)", "rev-vdW-DF2": [6.17, 6.17, -46.4, -35.1, -27.2], "r²SCAN+rVV10": [6.83, 6.83, -53.4, -40.9, -32.1], "optB88-vdW": [6.05, 6.05, -45.2, -34.1, -26.3], "RPBE": [4.25, 4.25, -26.0, -18.3, -12.8], "log10_prefactor": 19.1}, {"step": "MoCl2* + Cl* → MoCl3*", "rev-vdW-DF2": [0.18, 0.43, 7.7, 8.5, 9.1], "r²SCAN+rVV10": [0.24, 0.51, 6.8, 7.8, 8.4], "optB88-vdW": [0.18, 0.4, 8.1, 8.8, 9.3], "RPBE": [0.14, 0.32, 8.9, 9.5, 9.9], "bonds_at_the_saddle": "Mo–Cl 3.53 Å", "log10_prefactor": 12.3}, {"step": "Cl* + Si* → SiCl*", "times": "3", "note": "Its lowest proposed path had no saddle. Any further barrier is the height of a pose on that path over the lowest one.", "rev-vdW-DF2": [1.3, 1.3, -0.5, 2.0, 3.8], "r²SCAN+rVV10": [1.49, 1.49, -2.4, 0.4, 2.4], "optB88-vdW": [1.3, 1.3, -0.5, 2.1, 3.8], "RPBE": [1.08, 1.08, 1.9, 4.0, 5.5], "log10_prefactor": 13.5}, {"step": "SiCl* + Cl* → SiCl2*", "times": "3", "note": "In DFT further bonds parted beyond its top.", "rev-vdW-DF2": [1.22, 1.29, -1.7, 0.7, 2.4], "r²SCAN+rVV10": [1.48, 1.59, -4.9, -1.9, 0.2], "optB88-vdW": [1.12, 1.19, -0.6, 1.6, 3.2], "RPBE": [1.3, 1.38, -2.7, -0.1, 1.7], "bonds_at_the_saddle": "Cl–Si 2.75 Å", "log10_prefactor": 12.1}, {"step": "SiCl2* → SiCl2(g)", "times": "3", "rev-vdW-DF2": [3.43, 3.43, -18.8, -12.6, -8.3], "r²SCAN+rVV10": [3.86, 3.86, -23.4, -16.4, -11.6], "optB88-vdW": [3.4, 3.4, -18.6, -12.4, -8.2], "RPBE": [2.62, 2.62, -10.2, -5.5, -2.3], "log10_prefactor": 17.5}]}, {"dose": "SiH4", "sum": "MoCl3* + 3 SiH4(g) → Mo(s) + 6 H2(g) + 3 Cl* + 3 Si*", "steps": [{"step": "MoCl3* → MoCl2* + Cl*", "rev-vdW-DF2": [-0.18, 0.25, 10.2, 10.7, 11.0], "r²SCAN+rVV10": [-0.24, 0.28, 9.9, 10.4, 10.7], "optB88-vdW": [-0.18, 0.21, 10.5, 10.9, 11.2], "RPBE": [-0.14, 0.18, 10.9, 11.3, 11.5], "bonds_at_the_saddle": "Mo–Cl 3.53 Å", "log10_prefactor": 12.8}, {"step": "MoCl2* → MoCl* + Cl*", "rev-vdW-DF2": [-0.03, 0.23, 10.2, 10.7, 11.0], "r²SCAN+rVV10": [-0.07, 0.24, 10.1, 10.6, 10.9], "optB88-vdW": [-0.03, 0.24, 10.2, 10.6, 10.9], "RPBE": [0.03, 0.34, 9.1, 9.7, 10.2], "bonds_at_the_saddle": "Mo–Cl 3.09 Å", "log10_prefactor": 12.7}, {"step": "SiH4(g) → SiH4*", "times": "3", "rev-vdW-DF2": [-0.51, 0.0, 5.2, 5.1, 5.1], "r²SCAN+rVV10": [-0.59, 0.0, 5.2, 5.1, 5.1], "optB88-vdW": [-0.49, 0.0, 5.2, 5.1, 5.1], "RPBE": [-0.01, 0.0, 3.5, 3.6, 3.8]}, {"step": "MoCl* → Mo* + Cl*", "rev-vdW-DF2": [0.15, 0.39, 8.5, 9.2, 9.7], "r²SCAN+rVV10": [0.15, 0.41, 8.2, 9.0, 9.5], "optB88-vdW": [0.14, 0.39, 8.5, 9.2, 9.7], "RPBE": [0.24, 0.52, 7.1, 8.1, 8.7], "bonds_at_the_saddle": "Mo–Cl 3.20 Å", "log10_prefactor": 12.6}, {"step": "SiH4* → SiH3* + H*, with no saddle by assumption", "times": "3", "note": "Many starts of SiH4* fell apart as they relaxed on the learned potential PET-MAD, so the simulation lets it split and rejoin with no saddle, beside any path that has one. DFT didn't test that.", "reaction_energy_eV": {"rev-vdW-DF2": -2.65, "r²SCAN+rVV10": -3.06, "optB88-vdW": -2.43, "RPBE": -2.51}}, {"step": "SiH3* → SiH2* + H*", "times": "3", "rev-vdW-DF2": [-0.22, 0.26, 10.8, 11.3, 11.6], "r²SCAN+rVV10": [-0.25, 0.26, 10.9, 11.3, 11.6], "optB88-vdW": [-0.22, 0.29, 10.6, 11.0, 11.4], "RPBE": [-0.22, 0.27, 10.7, 11.2, 11.5], "bonds_at_the_saddle": "Si–H 1.83 Å", "log10_prefactor": 13.6}, {"step": "SiH2* → SiH* + H*", "times": "3", "rev-vdW-DF2": [-0.32, 0.11, 12.2, 12.4, 12.5], "r²SCAN+rVV10": [-0.37, 0.09, 12.3, 12.5, 12.6], "optB88-vdW": [-0.32, 0.12, 12.0, 12.2, 12.4], "RPBE": [-0.33, 0.11, 12.1, 12.3, 12.5], "bonds_at_the_saddle": "Si–H 1.82 Å", "log10_prefactor": 13.3}, {"step": "SiH* → Si* + H*", "times": "3", "rev-vdW-DF2": [-0.44, 0.15, 11.8, 12.1, 12.2], "r²SCAN+rVV10": [-0.5, 0.15, 11.8, 12.1, 12.2], "optB88-vdW": [-0.44, 0.16, 11.7, 12.0, 12.2], "RPBE": [-0.44, 0.16, 11.7, 12.0, 12.2], "bonds_at_the_saddle": "Si–H 1.81 Å", "log10_prefactor": 13.4}, {"step": "2 H* → H2*", "times": "6", "rev-vdW-DF2": [0.9, 1.0, 2.9, 4.7, 6.0], "r²SCAN+rVV10": [1.05, 1.12, 1.6, 3.7, 5.1], "optB88-vdW": [0.91, 1.03, 2.6, 4.5, 5.8], "RPBE": [0.9, 1.0, 2.9, 4.7, 6.0], "bonds_at_the_saddle": "H–H 1.21 Å", "log10_prefactor": 13.5}, {"step": "H2* → H2(g)", "times": "6", "rev-vdW-DF2": [0.22, 0.22, 12.4, 12.7, 12.9], "r²SCAN+rVV10": [0.3, 0.3, 11.6, 12.0, 12.3], "optB88-vdW": [0.19, 0.19, 12.8, 13.0, 13.1], "RPBE": [0.03, 0.03, 13.0, 13.1, 13.1], "log10_prefactor": 14.7}, {"step": "Mo* → Mo(s)", "reaction_energy_eV": {"rev-vdW-DF2": -0.21, "r²SCAN+rVV10": -0.24, "optB88-vdW": -0.19, "RPBE": -0.17}}]}]}, "competing_reactions": {"fastest_steps_of_each_reactant_and_ligand": {"SiH4*": [{"step": "SiH4* → SiH3* + H*", "note": "Its lowest proposed path had no saddle. Any further barrier is the height of a pose on that path over the lowest one.", "rev-vdW-DF2": [-2.65, 0.0, 13.0, 13.1, 13.1], "r²SCAN+rVV10": [-3.06, 0.0, 13.0, 13.1, 13.1], "optB88-vdW": [-2.43, 0.0, 13.0, 13.1, 13.1], "RPBE": [-2.51, 0.0, 13.0, 13.1, 13.1], "log10_prefactor": 13.1}, {"step": "SiH4* → SiH4(g)", "rev-vdW-DF2": [0.51, 0.51, 9.4, 10.2, 10.8], "r²SCAN+rVV10": [0.59, 0.59, 8.5, 9.5, 10.1], "optB88-vdW": [0.49, 0.49, 9.6, 10.4, 10.9], "RPBE": [0.01, 0.01, 13.0, 13.1, 13.1], "log10_prefactor": 14.7}]}, "the_precursor_alone": {"about": "One dose and purge of the precursor on the clean face at 400 °C, in rev-vdW-DF2's simulation.", "gases_given_off_less_taken_up_per_nm2": {"MoOCl4(g)": -40, "MoCl4(g)": 26, "MoO2Cl2(g)": 18, "MoOCl3(g)": 3.3, "Cl2(g)": 0.011}, "left_on_each_nm2": {"Cl*": 2.2, "MoCl3*": 2.2, "Mo*": 0.97}, "doubt": "For its gases to leave at 400 °C, the model's crowding has to weaken their binding: MoCl4's by at least 3.0 eV, MoO2Cl2's by at least 3.5 eV and MoOCl3's by at least 4.7 eV. On a real face they may stay, or react in another way.", "one_of_its_routes": "1/4 Mo(s) + MoOCl4(g) → 3/4 MoCl4(g) + 1/2 MoO2Cl2(g)", "steps": [{"step": "MoOCl4(g) → MoOCl* + 3 Cl*", "values": "as above"}, {"step": "MoOCl* + Cl* → MoOCl2*", "values": "as above"}, {"step": "MoOCl2* → MoCl2* + O*", "times": "1/2", "values": "as above"}, {"step": "MoOCl2* + O* → MoO2Cl2*", "times": "1/2", "values": "as above"}, {"step": "MoO2Cl2* → MoO2Cl2(g)", "times": "1/2", "values": "as above"}, {"step": "MoCl2* + 2 Cl* → MoCl4*, with no saddle by assumption", "times": "3/4", "note": "Many starts of MoCl4* fell apart as they relaxed on the learned potential PET-MAD, so the simulation lets it split and rejoin with no saddle, beside any path that has one. DFT didn't test that.", "reaction_energy_eV": {"rev-vdW-DF2": 2.3, "r²SCAN+rVV10": 2.51, "optB88-vdW": 2.18, "RPBE": 2.43}}, {"step": "MoCl4* → MoCl4(g)", "times": "3/4", "rev-vdW-DF2": [5.66, 5.66, -41.3, -31.0, -23.8], "r²SCAN+rVV10": [5.83, 5.83, -43.1, -32.5, -25.1], "optB88-vdW": [5.66, 5.66, -41.3, -31.0, -23.8], "RPBE": [3.8, 3.8, -21.5, -14.7, -9.9], "log10_prefactor": 18.7}, {"step": "Mo(s) → Mo*", "times": "1/4", "reaction_energy_eV": {"rev-vdW-DF2": 0.21, "r²SCAN+rVV10": 0.24, "optB88-vdW": 0.19, "RPBE": 0.17}}, {"step": "Mo* + Cl* → MoCl*", "times": "1/4", "rev-vdW-DF2": [-0.15, 0.24, 9.7, 10.1, 10.4], "r²SCAN+rVV10": [-0.15, 0.26, 9.4, 9.9, 10.3], "optB88-vdW": [-0.14, 0.25, 9.5, 10.0, 10.3], "RPBE": [-0.24, 0.27, 9.3, 9.8, 10.2], "bonds_at_the_saddle": "Mo–Cl 3.20 Å", "log10_prefactor": 12.2}, {"step": "MoCl* + Cl* → MoCl2*", "times": "1/4", "rev-vdW-DF2": [0.03, 0.26, 9.4, 9.9, 10.3], "r²SCAN+rVV10": [0.07, 0.3, 9.0, 9.5, 9.9], "optB88-vdW": [0.03, 0.27, 9.3, 9.8, 10.2], "RPBE": [-0.03, 0.3, 9.0, 9.5, 9.9], "bonds_at_the_saddle": "Mo–Cl 3.09 Å", "log10_prefactor": 12.2}]}, "by_thermodynamics": {"about": "Each reactant's most favourable overall reaction by itself or with the film, whatever its rate, among the calculated solids and this network's gases, by rev-vdW-DF2's free energy at 300 °C.", "MoOCl4": {"reaction": "3/2 Mo(s) + MoOCl4(g) → 2 MoCl2(s) + 1/2 MoO2(s)", "electronic energy, and free energy at 200, 300 and 400 °C with each gas at 1 bar, in eV": {"rev-vdW-DF2": [-2.94, -1.76, -1.53, -1.3], "r²SCAN+rVV10": [-3.42, -2.24, -2.01, -1.78], "optB88-vdW": [-3.24, -2.06, -1.83, -1.6], "RPBE": [-1.34, -0.16, 0.08, 0.31]}, "agreement": "The functionals disagree on the sign at 300 °C, where they differ by up to 2.09 eV, or 153% of its mean size."}, "SiH4": {"reaction": "3 Mo(s) + SiH4(g) → Mo3Si(s) + 2 H2(g)", "electronic energy, and free energy at 200, 300 and 400 °C with each gas at 1 bar, in eV": {"rev-vdW-DF2": [-1.44, -1.94, -2.03, -2.13], "r²SCAN+rVV10": [-1.55, -2.05, -2.14, -2.23], "optB88-vdW": [-1.19, -1.69, -1.78, -1.88], "RPBE": [-1.24, -1.74, -1.83, -1.93]}, "agreement": "The functionals agree on the sign at 300 °C, where they differ by up to 0.36 eV, or 19% of its mean size."}}, "decomposition_in_the_gas": {"method": "Single points in Gaussian bases in our DFT code, on PBE0-D3(BJ) structures, for the single steps that a search with the learned potential OrbMol-v2 found likeliest. Saddles have transition-state theory's rates, and bonds that break without one a ceiling, from rejoining at every collision. The rates are for 10 Pa of the vapour in 100 Pa of N2, and are forward ones alone, so less is lost where the products rejoin. Surfaces, chains and routes of several steps aren't counted, and can be far faster. Against 5 measured rates of silanes' and aluminium alkyls' eliminations at high pressure, the rates were off by a mean factor of 18.1 in ωB97M-V, 19.8 in PBE0-D3(BJ) and 86.0 in r²SCAN-D4. As free-energy barriers, in ωB97M-V, 8 differences between them of over 0.2 eV (0.68 on average) were 29% off, and 100% had the right sign. So ωB97M-V missed our pass mark (tenfold, with differences under 50% off and 85% right in sign). No transition metal's rate was checked, nor the slowing at low pressure. These rates aren't in the simulation.", "MoOCl4": {"fastest_at_400_°C": "MoOCl4 → MoOCl3 + Cl", "log10 of a ceiling on the calculated channels' forward rate per second at 200, 300 and 400 °C": {"ωB97M-V": [-3.8, -0.9, 1.0], "PBE0-D3(BJ)": [-5.6, -2.3, -0.1], "r²SCAN-D4": [-8.2, -4.3, -1.8], "ωB97M(2)": [-5.7, -2.4, -0.2], "CCSD(T)": [-4.7, -1.6, 0.4]}}, "SiH4": {"fastest_at_400_°C": "SiH4 → SiH2 + H2", "doubts": ["This molecule is one of the check's. At 837 °C and high pressure, ωB97M-V's rate for single molecules is 7.4 times too slow."], "log10 of the calculated channels' forward rate per second at 200, 300 and 400 °C": {"ωB97M-V": [-13.9, -9.4, -6.3], "PBE0-D3(BJ)": [-14.8, -10.2, -6.9], "r²SCAN-D4": [-15.2, -10.5, -7.2], "ωB97M(2)": [-14.9, -10.2, -7.0], "CCSD(T)": [-14.4, -9.8, -6.7]}}}}, "simulated_growth": {"about": "Simulated every 25 °C. Growth is the metal's atoms a nm² in the last cycle, and counts from 0.15. It's unlimited, as in chemical vapour deposition, if it's over 30 or if a dose of the precursor by itself still deposits over a quarter as much after 200 to 1,900 s of it, on the shared steps, which lack any traps or routes that this cycle's add. That deposit may then still be changing, by tenfold or more. What one reactant deposits otherwise is named at about that share, and etching is a net loss of the metal. Such rates assume an endless supply of gas. Self-limited growth needn't be saturated, since the cycle may clear the residues that stop a reactant by itself. A window is where growth is self-limited, the metal's share of the deposit is within 9 at.% of the film's, the precursor doesn't go on depositing with its residues, and no foreign solid is named. One is named only if it's favoured at the end of every dose (in unlimited growth, of the precursor's), among the elements and the incomplete set of compounds, nearly all binary, that were calculated. The face also has to hold over one atom a nm² of each of its foreign elements, even if only in whole ligands, so a solid may be favoured within a window too. Of several, the one that gains most for each of its atoms is named, though another may be more stable. Where the cycles swing, and no solid passes that test in all of them, one that passes it in over half of them is named. All four functionals put every checked deposition from a halide, a carbonyl or RuO4 too far uphill, by about half of its enthalpy's mean size, so a lack of growth, or etching, may be false even where they agree.", "rev-vdW-DF2": {"outcomes": {"50 to 100 °C": "no growth of Mo, with solid SiO2 favoured", "125 to 175 °C": "no growth of Mo, with solid MoSi2 favoured", "200 to 225 °C": "self-limited growth, with solid MoSi2 favoured", "250 to 650 °C": "etching"}, "°C": [100, 150, 200, 250, 300, 350, 400], "Mo in a cycle": [0, 0, 1.1, -0.63, -0.78, -1.5, -7.0], "Mo from the precursor alone": [0, 0, 0, 0, -0.023, -2.9, -9.8], "at_175_°C_where_the_cycles_give_no_growth": {"left_on_each_nm2": {"Si*": 18, "MoCl3*": 3.0, "Mo*": 0.17}, "most_limiting_step": "Cl* + H* → HCl(g), in the dose and purge of SiH4. Its barrier on the bare face is 2.69 eV. Made ten times faster both ways, it raises the growth a few cycles later from 0.01 to 0.78, the most of 16 tried that pile up no residue. Over the last 20 of 200 more cycles the mean growth is 0.78 with that haste, and 0.01 without."}}, "r²SCAN+rVV10": {"outcomes": {"50 to 225 °C": "no growth of Mo, with solid SiO2 favoured", "250 °C": "etching, with solid SiO2 favoured", "275 to 650 °C": "etching"}, "°C": [100, 150, 200, 250, 300, 350, 400], "Mo in a cycle": [0, 0, 0, -0.17, -0.41, -0.52, -2.1], "Mo from the precursor alone": [0, 0, 0, 0, 0, -0.024, -3.1], "where_the_layer_swings_from_cycle_to_cycle_so_that_the_last_ones'_mean_is_given": "175 °C", "at_225_°C_where_the_cycles_give_no_growth": {"left_on_each_nm2": {"Si*": 18, "MoO2Cl2*": 2.0, "MoO2Cl*": 1.7, "Mo*": 0.13}, "most_limiting_step": "Cl* + H* → HCl(g), in the dose and purge of SiH4. Its barrier on the bare face is 3.01 eV. Made ten times faster both ways, it raises the growth a few cycles later from 0.0056 to 0.034, the most of 29 tried that pile up no residue. Over the last 20 of 200 more cycles the mean growth is 0.034 with that haste, and 0.0056 without."}}, "optB88-vdW": {"outcomes": {"50 to 75 °C": "no growth of Mo, with solid SiO2 favoured", "100 to 175 °C": "no growth of Mo, with solid MoSi2 favoured", "200 to 225 °C": "self-limited growth, with solid MoSi2 favoured", "250 to 650 °C": "etching"}, "°C": [100, 150, 200, 250, 300, 350, 400], "Mo in a cycle": [0, 0, 1.1, -0.57, -0.57, -1.5, -26], "Mo from the precursor alone": [0, 0, 0, 0, -0.074, -2.9, -28], "at_175_°C_where_the_cycles_give_no_growth": {"left_on_each_nm2": {"Si*": 18, "MoCl3*": 3.0, "Mo*": 0.24}, "most_limiting_step": "Cl* + H* → HCl(g), in the dose and purge of SiH4. Its barrier on the bare face is 2.73 eV. Made ten times faster both ways, it raises the growth a few cycles later from 0.006 to 0.76, the most of 18 tried that pile up no residue. Over the last 20 of 200 more cycles the mean growth is 0.76 with that haste, and 0.006 without."}}, "RPBE": {"outcomes": {"50 to 150 °C": "no growth of Mo, with solid MoSi2 favoured", "175 to 200 °C": "self-limited growth, with solid MoSi2 favoured", "225 to 650 °C": "etching"}, "°C": [100, 150, 200, 250, 300, 350, 400], "Mo in a cycle": [0, 0.094, 0.93, -5.7, -86, -960, -5000], "Mo from the precursor alone": [0, -0.11, -2.3, -7.5, -95, -990, -5100], "at_150_°C_where_the_cycles_give_no_growth": {"left_on_each_nm2": {"Si*": 18, "MoCl3*": 3.4, "Mo*": 0.33}, "most_limiting_step": "Cl* + H* → HCl(g), in the dose and purge of SiH4. Its barrier on the bare face is 2.17 eV. Made ten times faster both ways, it raises the growth a few cycles later from 0.094 to 0.19, the most of 19 tried that pile up no residue. Over the last 20 of 200 more cycles the mean growth is 0.19 with that haste, and 0.094 without."}}, "rev-vdW-DF2, if every adsorbate crowds every other": {"50 to 150 °C": "no growth of Mo, with solid SiO2 favoured", "175 to 650 °C": "no growth of Mo, with solid MoSi2 favoured"}, "rev-vdW-DF2, if a metal atom can join or leave the film with one halogen, as at a kink": {"50 to 75 °C": "no growth of Mo, with solid SiO2 favoured", "100 to 175 °C": "no growth of Mo, with solid MoSi2 favoured", "200 to 225 °C": "self-limited growth, with solid MoSi2 favoured", "250 to 650 °C": "etching"}}, "one_simulated_cycle": {"about": "Cycle 5 of rev-vdW-DF2's simulation at 225 °C, on each nm². Only the largest amounts are given.", "doses": [{"dose": "MoOCl4", "gases_given_off_less_taken_up": {"MoOCl4(g)": -14, "MoO2Cl2(g)": 7.2, "MoCl4(g)": 5.8, "SiCl2(g)": 5.8, "SiCl4(g)": 0.76, "MoOCl3(g)": 0.0057}, "left_after_its_purge": {"Si*": 6.9, "SiCl*": 4.1, "MoCl3*": 3.0, "Mo*": 0.28, "Cl*": 0.058}}, {"dose": "SiH4", "gases_given_off_less_taken_up": {"H2(g)": 12, "SiH4(g)": -7.0, "HCl(g)": 3.6, "SiCl4(g)": 0.26, "SiHCl3(g)": 0.19, "SiH2Cl2(g)": 0.026}, "left_after_its_purge": {"Si*": 18, "Cl*": 3.1, "MoCl3*": 1.6, "Mo*": 0.28}}]}, "simulated_window_up_to_400_°C": {"rev-vdW-DF2": "none", "r²SCAN+rVV10": "none", "optB88-vdW": "none", "RPBE": "none", "agreement": "No functional has one.", "rev-vdW-DF2, if every adsorbate crowds every other": "none", "rev-vdW-DF2, if the steps whose tops weren't found have no barrier": "none", "rev-vdW-DF2, if a metal atom can join or leave the film with one halogen, as at a kink": "none", "self-limited growth, without the window's other conditions": {"rev-vdW-DF2": "200 to 225 °C", "r²SCAN+rVV10": "none", "optB88-vdW": "200 to 225 °C", "RPBE": "175 to 200 °C"}}}